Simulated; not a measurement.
{"material": "monolayer WSSe (S side down) on NbN(100)", "family": "contacts to monolayer semiconductors", "design": {"channel": "S-down-WSSe", "contact": "NbN", "face": null}, "system": "monolayer WSSe (S side down) on NbN(100)", "channel": "WSSe (S side down)", "contact": "NbN", "contact_structure": "rock salt", "contact_face": "(100)", "method": "One unstrained sheet on a slab of the contact, relaxed in r²SCAN+rVV10 by our DFT code, with 0.1 eV of Gaussian smearing, from a structure that the learned potential PET-MAD had chosen and relaxed. The free sheet's HSE06 band edges, with spin–orbit shifts from r²SCAN in VASP, are placed by the electrostatic potential at the sheet's innermost atoms. The values are the cells' weighted mean.", "check_against_measurements": {"summary": "Against published spectra of 18 monolayers on clean conductors (such as those of Bruix et al.), hole barriers were 0.20 eV off (root mean square, and 0.64 at worst), and the change from one channel to another 0.13 eV off, while three monolayer transistors' electron barriers (Xing et al. and Liu et al.) were 0.16 to 0.63 eV under the calculated ones. The change from one contact to another is much less sure: in those spectra it was 0.23 eV off, no better than predicting no change (0.20), and in devices, mostly of thicker flakes that were calculated as one sheet, it was 0.34 eV off against 0.42, a gain that rests on one laboratory's series, with only 5 of 14 large calculated changes measured at half their size or more. One more measured contact gave no result, as its relaxation didn't settle. A later comparison, with one spectrum each of MoSSe, WSSe, PtTe₂, phosphorene, arsenene and PbI₂ (such as that of Sakano et al.), was worse: their hole barriers were 0.38 eV off (0.73 for phosphorene), and a change of channel 0.41 eV, against 0.73 for predicting none. Beyond those, only the dichalcogenides of Mo and W, PtSe₂, InSe and GaSe were compared. The other properties, the metallic compounds and most of the other contacts weren't.", "properties": {"electron barrier": {"bar": "missed, with an error of 0.23 eV in a change of contact in spectra, against 0.20 for predicting no change, though it met the bar in devices and, over all the spectra, for a change of channel", "least_change_taken_as_resolved": "0.45 eV"}, "hole barrier": {"bar": "missed, with an error of 0.23 eV in a change of contact in spectra, against 0.20 for predicting no change, though it met the bar in devices and, over all the spectra, for a change of channel", "least_change_taken_as_resolved": "0.45 eV"}}, "failed": {"a barrier's change between two contacts, against spectra": "an error in a change of 0.23 eV, against a bar of 0.40 and 0.20 for predicting no change, though it beat that against devices"}}, "limits": "This is an ideal, clean and static contact to an undoped sheet, unlike a metal that is evaporated straight onto one. The free sheet's edges are moved rigidly, which leaves out the contact's screening of the gap and the mixing of their states. Barriers read from transistors can be far lower. Only pure Fe, Co and Ni have spin, and no charge density wave is looked for. The sheet can shift one thin slab's work function by up to about 0.3 eV.", "notes": ["its edges are moved with the potential at its middle, so once carriers enter a band that lies on one side, the barriers can be off by about 0.3 eV"], "caution": "Some of these results are doubtful; see the notes after them.", "definitions": "The electron barrier is the sheet's conduction edge less the Fermi level, and the hole barrier the Fermi level less its valence edge. The spacing is between the two facing planes of atoms. The work of separation parts the two without letting either relax.", "free_sheet": {"structure": "Janus 2H", "lattice_A": [3.233, 3.233], "ionisation_energy_eV": 5.964, "electron_affinity_eV": 4.034}, "values": {"electron_barrier_eV": 0.43, "hole_barrier_eV": 1.5, "work_function_of_slab_underside_eV": 3.196, "vacuum_level_change_on_adding_sheet_eV": 0.639, "rigid_work_of_separation_J_per_m2": 1.151, "spacing_between_outer_planes_A": 2.744}, "cells": [{"contact_thickness": "4 planes", "contact_strains": [0.0384, -0.0189], "area_A2": 108.62, "weight": 0.5, "values": {"electron_barrier_eV": 0.426, "hole_barrier_eV": 1.504, "work_function_of_slab_underside_eV": 3.194, "vacuum_level_change_on_adding_sheet_eV": 0.633, "rigid_work_of_separation_J_per_m2": 1.102, "spacing_between_outer_planes_A": 2.737}, "largest_force_eV_per_A": 0.029, "structure_from_learned_potential": {"cell_A": [[-9.699, 0.0, 0.0], [3.233, -11.199, 0.0], [0.0, 0.0, 27.093]], "symbols": ["W", "S", "Se", "W", "S", "Se", "W", "S", "Se", "W", "S", "Se", "W", "S", "Se", "W", "S", "Se", "W", "S", "Se", "W", "S", "Se", "W", "S", "Se", "W", "S", "Se", "W", "S", "Se", "W", "S", "Se", "Nb", "Nb", "Nb", "Nb", "Nb", "Nb", "Nb", "Nb", "Nb", "Nb", "Nb", "N", "N", "N", "N", "N", "N", "N", "N", "N", "N", "N", "Nb", "Nb", "Nb", "Nb", "Nb", "Nb", "Nb", "Nb", "Nb", "Nb", "Nb", "N", "N", "N", "N", "N", "N", "N", "N", "N", "N", "N", "Nb", "Nb", "Nb", "Nb", "Nb", "Nb", "Nb", "Nb", "Nb", "Nb", "Nb", "N", "N", "N", "N", "N", "N", "N", "N", "N", "N", "N", "Nb", "Nb", "Nb", "Nb", "Nb", "Nb", "Nb", "Nb", "Nb", "Nb", "Nb", "N", "N", "N", "N", "N", "N", "N", "N", "N", "N", "N"], "positions_A": [[-6.428, -13.064, 18.334], [-6.449, -11.192, 16.775], [-6.446, -11.19, 20.026], [-8.061, -10.236, 18.333], [-8.086, -8.33, 16.836], [-8.065, -8.399, 20.073], [-9.697, -7.461, 18.392], [-9.678, -5.611, 16.876], [-9.682, -5.591, 20.093], [-3.194, -13.066, 18.357], [-3.216, -11.212, 16.82], [-3.226, -11.194, 20.045], [-4.841, -10.257, 18.326], [-4.862, -8.369, 16.818], [-4.846, -8.409, 20.062], [-6.455, -7.442, 18.376], [-6.427, -5.564, 16.87], [-6.428, -5.584, 20.09], [-8.053, -4.662, 18.398], [-8.028, -2.839, 16.836], [-8.053, -2.777, 20.067], [0.053, -13.042, 18.344], [0.023, -11.154, 16.814], [0.037, -11.181, 20.045], [-1.604, -10.261, 18.359], [-1.634, -8.394, 16.852], [-1.619, -8.407, 20.076], [-3.235, -7.457, 18.375], [-3.202, -5.596, 16.852], [-3.208, -5.59, 20.087], [-4.806, -4.641, 18.386], [-4.784, -2.78, 16.836], [-4.797, -2.765, 20.065], [-1.591, -4.656, 18.381], [-1.559, -2.815, 16.811], [-1.574, -2.771, 20.058], [1.327, -7.439, 13.663], [0.279, -10.322, 13.652], [0.016, -0.018, 13.692], [-1.014, -2.968, 13.657], [-1.808, -5.932, 13.649], [-2.545, -9.168, 13.649], [-3.896, -2.132, 13.654], [-4.695, -5.264, 13.645], [-5.422, -8.249, 13.66], [-6.75, -0.925, 13.65], [-7.783, -3.811, 13.66], [-3.576, -7.17, 13.875], [-4.496, -10.21, 13.888], [-1.609, -11.248, 13.871], [-5.806, -3.08, 13.837], [-6.569, -6.3, 13.804], [2.279, -9.288, 13.866], [-8.728, -1.958, 13.874], [0.097, -4.937, 13.802], [-0.646, -8.196, 13.827], [-1.957, -1.028, 13.884], [-2.873, -4.062, 13.892], [-6.613, -6.109, 11.702], [2.204, -9.163, 11.702], [-4.556, -10.181, 11.702], [-8.67, -2.036, 11.702], [0.147, -5.091, 11.702], [-0.735, -8.145, 11.702], [-1.91, -1.018, 11.702], [-2.792, -4.072, 11.702], [-3.674, -7.127, 11.702], [-4.85, 0.0, 11.702], [-5.731, -3.054, 11.702], [-1.763, -6.109, 11.495], [-2.645, -9.163, 11.495], [0.294, -10.181, 11.495], [-3.821, -2.036, 11.495], [-4.702, -5.091, 11.495], [-5.584, -8.145, 11.495], [-6.76, -1.018, 11.495], [-7.642, -4.072, 11.495], [1.176, -7.127, 11.495], [0.0, 0.0, 11.495], [-0.882, -3.054, 11.495], [-4.702, -5.091, 9.192], [-5.584, -8.145, 9.192], [-2.645, -9.163, 9.192], [-6.76, -1.018, 9.192], [-7.642, -4.072, 9.192], [1.176, -7.127, 9.192], [0.0, 0.0, 9.192], [-0.882, -3.054, 9.192], [-1.763, -6.109, 9.192], [0.294, -10.181, 9.192], [-3.821, -2.036, 9.192], [0.147, -5.091, 9.403], [-0.735, -8.145, 9.403], [2.204, -9.163, 9.403], [-1.91, -1.018, 9.403], [-2.792, -4.072, 9.403], [-3.674, -7.127, 9.403], [-1.616, -11.199, 9.403], [-5.731, -3.054, 9.403], [-6.613, -6.109, 9.403], [-4.556, -10.181, 9.403], [-8.67, -2.036, 9.403], [-2.792, -4.072, 7.275], [-3.674, -7.127, 7.275], [-0.735, -8.145, 7.275], [-1.616, -11.199, 7.275], [-5.731, -3.054, 7.275], [-6.613, -6.109, 7.275], [-4.556, -10.181, 7.275], [-8.67, -2.036, 7.275], [0.147, -5.091, 7.275], [2.204, -9.163, 7.275], [-1.91, -1.018, 7.275], [-7.642, -4.072, 7.0], [1.176, -7.127, 7.0], [-5.584, -8.145, 7.0], [0.0, 0.0, 7.0], [-0.882, -3.054, 7.0], [-1.763, -6.109, 7.0], [0.294, -10.181, 7.0], [-3.821, -2.036, 7.0], [-4.702, -5.091, 7.0], [-2.645, -9.163, 7.0], [-6.76, -1.018, 7.0]]}, "structure_after_dft": {"cell_A": [[-9.699, 0.0, 0.0], [3.233, -11.199, 0.0], [0.0, 0.0, 27.093]], "symbols": ["W", "S", "Se", "W", "S", "Se", "W", "S", "Se", "W", "S", "Se", "W", "S", "Se", "W", "S", "Se", "W", "S", "Se", "W", "S", "Se", "W", "S", "Se", "W", "S", "Se", "W", "S", "Se", "W", "S", "Se", "Nb", "Nb", "Nb", "Nb", "Nb", "Nb", "Nb", "Nb", "Nb", "Nb", "Nb", "N", "N", "N", "N", "N", "N", "N", "N", "N", "N", "N", "Nb", "Nb", "Nb", "Nb", "Nb", "Nb", "Nb", "Nb", "Nb", "Nb", "Nb", "N", "N", "N", "N", "N", "N", "N", "N", "N", "N", "N", "Nb", "Nb", "Nb", "Nb", "Nb", "Nb", "Nb", "Nb", "Nb", "Nb", "Nb", "N", "N", "N", "N", "N", "N", "N", "N", "N", "N", "N", "Nb", "Nb", "Nb", "Nb", "Nb", "Nb", "Nb", "Nb", "Nb", "Nb", "Nb", "N", "N", "N", "N", "N", "N", "N", "N", "N", "N", "N"], "positions_A": [[-6.421, -13.147, 18.105], [-6.518, -11.207, 16.587], [-6.518, -11.196, 19.75], [-8.079, -10.005, 18.098], [-8.137, -8.206, 16.483], [-8.11, -8.358, 20.006], [-9.658, -7.52, 18.186], [-9.708, -5.638, 16.708], [-9.726, -5.632, 19.898], [-3.212, -13.095, 18.142], [-3.26, -11.267, 16.591], [-3.256, -11.202, 19.81], [-4.871, -10.28, 18.091], [-4.937, -8.366, 16.606], [-4.885, -8.431, 19.828], [-6.584, -7.493, 18.176], [-6.454, -5.574, 16.714], [-6.441, -5.602, 19.886], [-8.081, -4.672, 18.22], [-8.027, -2.912, 16.606], [-8.063, -2.79, 19.879], [0.055, -13.1, 18.111], [0.059, -11.125, 16.613], [0.055, -11.171, 19.765], [-1.639, -10.283, 18.114], [-1.687, -8.413, 16.624], [-1.665, -8.438, 19.844], [-3.279, -7.452, 18.145], [-3.239, -5.602, 16.637], [-3.24, -5.612, 19.877], [-4.809, -4.612, 18.179], [-4.789, -2.764, 16.599], [-4.802, -2.747, 19.864], [-1.631, -4.673, 18.176], [-1.551, -2.862, 16.583], [-1.581, -2.79, 19.833], [1.415, -7.511, 13.822], [0.324, -10.417, 13.797], [0.015, -0.003, 13.82], [-1.097, -2.955, 13.806], [-1.772, -5.884, 13.747], [-2.429, -9.044, 13.789], [-4.077, -2.044, 13.785], [-4.63, -5.36, 13.756], [-5.389, -8.285, 13.803], [-6.726, -0.834, 13.791], [-7.858, -3.696, 13.797], [-3.52, -7.204, 14.01], [-4.458, -10.179, 13.989], [-1.62, -11.12, 14.019], [-5.879, -3.104, 13.922], [-6.545, -6.303, 13.872], [2.313, -9.356, 13.979], [-8.77, -1.869, 13.971], [0.102, -4.89, 13.886], [-0.593, -8.063, 13.915], [-2.002, -1.062, 13.998], [-2.966, -3.99, 13.993], [-6.613, -6.109, 11.799], [2.204, -9.163, 11.799], [-4.556, -10.181, 11.799], [-8.67, -2.036, 11.799], [0.147, -5.091, 11.799], [-0.735, -8.145, 11.799], [-1.91, -1.018, 11.799], [-2.792, -4.072, 11.799], [-3.674, -7.127, 11.799], [-4.85, 0.0, 11.799], [-5.731, -3.054, 11.799], [-1.763, -6.109, 11.615], [-2.645, -9.163, 11.615], [0.294, -10.181, 11.615], [-3.821, -2.036, 11.615], [-4.702, -5.091, 11.615], [-5.584, -8.145, 11.615], [-6.76, -1.018, 11.615], [-7.642, -4.072, 11.615], [1.176, -7.127, 11.615], [0.0, 0.0, 11.615], [-0.882, -3.054, 11.615], [-4.702, -5.091, 9.337], [-5.584, -8.145, 9.337], [-2.645, -9.163, 9.337], [-6.76, -1.018, 9.337], [-7.642, -4.072, 9.337], [1.176, -7.127, 9.337], [0.0, 0.0, 9.337], [-0.882, -3.054, 9.337], [-1.763, -6.109, 9.337], [0.294, -10.181, 9.337], [-3.821, -2.036, 9.337], [0.147, -5.091, 9.516], [-0.735, -8.145, 9.516], [2.204, -9.163, 9.516], [-1.91, -1.018, 9.516], [-2.792, -4.072, 9.516], [-3.674, -7.127, 9.516], [-1.616, -11.199, 9.516], [-5.731, -3.054, 9.516], [-6.613, -6.109, 9.516], [-4.556, -10.181, 9.516], [-8.67, -2.036, 9.516], [-2.792, -4.072, 7.401], [-3.674, -7.127, 7.401], [-0.735, -8.145, 7.401], [-1.616, -11.199, 7.401], [-5.731, -3.054, 7.401], [-6.613, -6.109, 7.401], [-4.556, -10.181, 7.401], [-8.67, -2.036, 7.401], [0.147, -5.091, 7.401], [2.204, -9.163, 7.401], [-1.91, -1.018, 7.401], [-7.642, -4.072, 7.064], [1.176, -7.127, 7.064], [-5.584, -8.145, 7.064], [0.0, 0.0, 7.064], [-0.882, -3.054, 7.064], [-1.763, -6.109, 7.064], [0.294, -10.181, 7.064], [-3.821, -2.036, 7.064], [-4.702, -5.091, 7.064], [-2.645, -9.163, 7.064], [-6.76, -1.018, 7.064]]}}, {"contact_thickness": "5 planes", "contact_strains": [0.0384, -0.0189], "area_A2": 108.62, "weight": 0.5, "values": {"electron_barrier_eV": 0.433, "hole_barrier_eV": 1.497, "work_function_of_slab_underside_eV": 3.198, "vacuum_level_change_on_adding_sheet_eV": 0.644, "rigid_work_of_separation_J_per_m2": 1.2, "spacing_between_outer_planes_A": 2.75}, "largest_force_eV_per_A": 0.032, "structure_from_learned_potential": {"cell_A": [[-9.699, 0.0, 0.0], [3.233, -11.199, 0.0], [0.0, 0.0, 29.177]], "symbols": ["W", "S", "Se", "W", "S", "Se", "W", "S", "Se", "W", "S", "Se", "W", "S", "Se", "W", "S", "Se", "W", "S", "Se", "W", "S", "Se", "W", "S", "Se", "W", "S", "Se", "W", "S", "Se", "W", "S", "Se", "Nb", "Nb", "Nb", "Nb", "Nb", "Nb", "Nb", "Nb", "Nb", "Nb", "Nb", "N", "N", "N", "N", "N", "N", "N", "N", "N", "N", "N", "Nb", "Nb", "Nb", "Nb", "Nb", "Nb", "Nb", "Nb", "Nb", "Nb", "Nb", "N", "N", "N", "N", "N", "N", "N", "N", "N", "N", "N", "Nb", "Nb", "Nb", "Nb", "Nb", "Nb", "Nb", "Nb", "Nb", "Nb", "Nb", "N", "N", "N", "N", "N", "N", "N", "N", "N", "N", "N", "Nb", "Nb", "Nb", "Nb", "Nb", "Nb", "Nb", "Nb", "Nb", "Nb", "Nb", "N", "N", "N", "N", "N", "N", "N", "N", "N", "N", "N", "Nb", "Nb", "Nb", "Nb", "Nb", "Nb", "Nb", "Nb", "Nb", "Nb", "Nb", "N", "N", "N", "N", "N", "N", "N", "N", "N", "N", "N"], "positions_A": [[-11.18, -10.197, 20.439], [-11.21, -8.329, 18.939], [-11.191, -8.35, 22.163], [-12.806, -7.398, 20.462], [-12.758, -5.548, 18.932], [-12.774, -5.525, 22.169], [-14.364, -4.576, 20.457], [-14.343, -2.714, 18.889], [-14.361, -2.699, 22.134], [-7.937, -10.171, 20.406], [-7.962, -8.26, 18.917], [-7.935, -8.343, 22.161], [-9.566, -7.4, 20.482], [-9.537, -5.557, 18.962], [-9.546, -5.527, 22.177], [-11.154, -4.6, 20.46], [-11.126, -2.768, 18.871], [-11.141, -2.707, 22.125], [-12.75, -1.781, 20.409], [-12.788, 0.123, 18.884], [-12.767, 0.076, 22.116], [-4.719, -10.197, 20.399], [-4.741, -8.306, 18.898], [-4.72, -8.354, 22.145], [-6.326, -7.382, 20.462], [-6.283, -5.504, 18.952], [-6.288, -5.517, 22.169], [-7.915, -4.601, 20.478], [-7.894, -2.787, 18.904], [-7.919, -2.712, 22.138], [-9.529, -1.809, 20.396], [-9.564, 0.065, 18.836], [-9.555, 0.063, 22.093], [-6.294, -1.807, 20.422], [-6.332, 0.054, 18.893], [-6.335, 0.06, 22.117], [1.358, -7.462, 15.888], [0.233, -10.259, 15.878], [0.079, -0.024, 15.926], [-1.041, -2.977, 15.891], [-1.83, -5.845, 15.877], [-2.447, -9.257, 15.868], [-3.862, -2.187, 15.882], [-4.73, -5.348, 15.862], [-5.453, -8.116, 15.881], [-6.794, -0.821, 15.873], [-7.807, -3.769, 15.884], [-3.537, -7.174, 15.994], [-4.506, -10.113, 16.014], [-1.598, -11.294, 16.008], [-5.814, -3.058, 15.96], [-6.624, -6.241, 15.982], [2.291, -9.292, 15.988], [-8.727, -1.961, 16.015], [0.097, -4.916, 15.965], [-0.626, -8.178, 15.975], [-1.957, -0.996, 15.983], [-2.91, -4.067, 16.039], [-6.613, -6.109, 13.744], [2.204, -9.163, 13.744], [-4.556, -10.181, 13.744], [-8.67, -2.036, 13.744], [0.147, -5.091, 13.744], [-0.735, -8.145, 13.744], [-1.91, -1.018, 13.744], [-2.792, -4.072, 13.744], [-3.674, -7.127, 13.744], [-4.85, 0.0, 13.744], [-5.731, -3.054, 13.744], [-1.763, -6.109, 13.865], [-2.645, -9.163, 13.865], [0.294, -10.181, 13.865], [-3.821, -2.036, 13.865], [-4.702, -5.091, 13.865], [-5.584, -8.145, 13.865], [-6.76, -1.018, 13.865], [-7.642, -4.072, 13.865], [1.176, -7.127, 13.865], [0.0, 0.0, 13.865], [-0.882, -3.054, 13.865], [-4.702, -5.091, 11.707], [-5.584, -8.145, 11.707], [-2.645, -9.163, 11.707], [-6.76, -1.018, 11.707], [-7.642, -4.072, 11.707], [1.176, -7.127, 11.707], [0.0, 0.0, 11.707], [-0.882, -3.054, 11.707], [-1.763, -6.109, 11.707], [0.294, -10.181, 11.707], [-3.821, -2.036, 11.707], [0.147, -5.091, 11.472], [-0.735, -8.145, 11.472], [2.204, -9.163, 11.472], [-1.91, -1.018, 11.472], [-2.792, -4.072, 11.472], [-3.674, -7.127, 11.472], [-1.616, -11.199, 11.472], [-5.731, -3.054, 11.472], [-6.613, -6.109, 11.472], [-4.556, -10.181, 11.472], [-8.67, -2.036, 11.472], [-2.792, -4.072, 9.197], [-3.674, -7.127, 9.197], [-0.735, -8.145, 9.197], [-1.616, -11.199, 9.197], [-5.731, -3.054, 9.197], [-6.613, -6.109, 9.197], [-4.556, -10.181, 9.197], [-8.67, -2.036, 9.197], [0.147, -5.091, 9.197], [2.204, -9.163, 9.197], [-1.91, -1.018, 9.197], [-7.642, -4.072, 9.44], [1.176, -7.127, 9.44], [-5.584, -8.145, 9.44], [0.0, 0.0, 9.44], [-0.882, -3.054, 9.44], [-1.763, -6.109, 9.44], [0.294, -10.181, 9.44], [-3.821, -2.036, 9.44], [-4.702, -5.091, 9.44], [-2.645, -9.163, 9.44], [-6.76, -1.018, 9.44], [-0.882, -3.054, 7.289], [-1.763, -6.109, 7.289], [1.176, -7.127, 7.289], [0.294, -10.181, 7.289], [-3.821, -2.036, 7.289], [-4.702, -5.091, 7.289], [-2.645, -9.163, 7.289], [-6.76, -1.018, 7.289], [-7.642, -4.072, 7.289], [-5.584, -8.145, 7.289], [0.0, 0.0, 7.289], [-5.731, -3.054, 7.0], [-6.613, -6.109, 7.0], [-3.674, -7.127, 7.0], [-4.556, -10.181, 7.0], [-8.67, -2.036, 7.0], [0.147, -5.091, 7.0], [2.204, -9.163, 7.0], [-1.91, -1.018, 7.0], [-2.792, -4.072, 7.0], [-0.735, -8.145, 7.0], [-4.85, 0.0, 7.0]]}, "structure_after_dft": {"cell_A": [[-9.699, 0.0, 0.0], [3.233, -11.199, 0.0], [0.0, 0.0, 29.177]], "symbols": ["W", "S", "Se", "W", "S", "Se", "W", "S", "Se", "W", "S", "Se", "W", "S", "Se", "W", "S", "Se", "W", "S", "Se", "W", "S", "Se", "W", "S", "Se", "W", "S", "Se", "W", "S", "Se", "W", "S", "Se", "Nb", "Nb", "Nb", "Nb", "Nb", "Nb", "Nb", "Nb", "Nb", "Nb", "Nb", "N", "N", "N", "N", "N", "N", "N", "N", "N", "N", "N", "Nb", "Nb", "Nb", "Nb", "Nb", "Nb", "Nb", "Nb", "Nb", "Nb", "Nb", "N", "N", "N", "N", "N", "N", "N", "N", "N", "N", "N", "Nb", "Nb", "Nb", "Nb", "Nb", "Nb", "Nb", "Nb", "Nb", "Nb", "Nb", "N", "N", "N", "N", "N", "N", "N", "N", "N", "N", "N", "Nb", "Nb", "Nb", "Nb", "Nb", "Nb", "Nb", "Nb", "Nb", "Nb", "Nb", "N", "N", "N", "N", "N", "N", "N", "N", "N", "N", "N", "Nb", "Nb", "Nb", "Nb", "Nb", "Nb", "Nb", "Nb", "Nb", "Nb", "Nb", "N", "N", "N", "N", "N", "N", "N", "N", "N", "N", "N"], "positions_A": [[-11.359, -10.299, 20.284], [-11.42, -8.433, 18.784], [-11.387, -8.447, 22.009], [-13.097, -7.574, 20.314], [-12.923, -5.645, 18.832], [-12.928, -5.645, 22.0], [-14.527, -4.638, 20.339], [-14.468, -2.79, 18.762], [-14.49, -2.769, 22.016], [-8.101, -10.233, 20.272], [-8.126, -8.307, 18.794], [-8.113, -8.414, 22.021], [-9.753, -7.466, 20.339], [-9.714, -5.644, 18.833], [-9.729, -5.631, 22.066], [-11.286, -4.642, 20.333], [-11.255, -2.839, 18.719], [-11.299, -2.775, 22.022], [-12.877, -1.847, 20.274], [-12.941, 0.075, 18.742], [-12.935, 0.02, 21.972], [-4.861, -10.073, 20.268], [-4.971, -8.326, 18.631], [-4.904, -8.404, 22.164], [-6.42, -7.497, 20.35], [-6.453, -5.593, 18.86], [-6.444, -5.604, 22.058], [-8.1, -4.708, 20.37], [-8.046, -2.934, 18.775], [-8.069, -2.824, 22.023], [-9.678, -1.963, 20.276], [-9.685, -0.012, 18.764], [-9.671, -0.008, 21.915], [-6.445, -1.967, 20.294], [-6.552, -0.078, 18.772], [-6.529, -0.04, 21.952], [1.398, -7.503, 15.975], [0.179, -10.288, 15.996], [-0.072, -0.044, 16.052], [-0.95, -2.862, 16.002], [-1.845, -5.829, 15.942], [-2.39, -9.187, 15.995], [-3.924, -2.271, 15.976], [-4.73, -5.308, 15.931], [-5.354, -8.188, 16.017], [-6.805, -0.714, 16.023], [-7.864, -3.693, 15.974], [-3.498, -7.183, 16.059], [-4.512, -10.13, 16.072], [-1.625, -11.318, 16.079], [-5.807, -3.16, 16.015], [-6.585, -6.311, 16.011], [2.28, -9.32, 16.06], [-8.714, -1.849, 16.111], [0.082, -4.883, 15.991], [-0.59, -8.1, 16.026], [-2.035, -0.992, 16.074], [-2.857, -4.033, 16.105], [-6.613, -6.109, 13.824], [2.204, -9.163, 13.824], [-4.556, -10.181, 13.824], [-8.67, -2.036, 13.824], [0.147, -5.091, 13.824], [-0.735, -8.145, 13.824], [-1.91, -1.018, 13.824], [-2.792, -4.072, 13.824], [-3.674, -7.127, 13.824], [-4.85, 0.0, 13.824], [-5.731, -3.054, 13.824], [-1.763, -6.109, 13.92], [-2.645, -9.163, 13.92], [0.294, -10.181, 13.92], [-3.821, -2.036, 13.92], [-4.702, -5.091, 13.92], [-5.584, -8.145, 13.92], [-6.76, -1.018, 13.92], [-7.642, -4.072, 13.92], [1.176, -7.127, 13.92], [0.0, 0.0, 13.92], [-0.882, -3.054, 13.92], [-4.702, -5.091, 11.759], [-5.584, -8.145, 11.759], [-2.645, -9.163, 11.759], [-6.76, -1.018, 11.759], [-7.642, -4.072, 11.759], [1.176, -7.127, 11.759], [0.0, 0.0, 11.759], [-0.882, -3.054, 11.759], [-1.763, -6.109, 11.759], [0.294, -10.181, 11.759], [-3.821, -2.036, 11.759], [0.147, -5.091, 11.566], [-0.735, -8.145, 11.566], [2.204, -9.163, 11.566], [-1.91, -1.018, 11.566], [-2.792, -4.072, 11.566], [-3.674, -7.127, 11.566], [-1.616, -11.199, 11.566], [-5.731, -3.054, 11.566], [-6.613, -6.109, 11.566], [-4.556, -10.181, 11.566], [-8.67, -2.036, 11.566], [-2.792, -4.072, 9.331], [-3.674, -7.127, 9.331], [-0.735, -8.145, 9.331], [-1.616, -11.199, 9.331], [-5.731, -3.054, 9.331], [-6.613, -6.109, 9.331], [-4.556, -10.181, 9.331], [-8.67, -2.036, 9.331], [0.147, -5.091, 9.331], [2.204, -9.163, 9.331], [-1.91, -1.018, 9.331], [-7.642, -4.072, 9.512], [1.176, -7.127, 9.512], [-5.584, -8.145, 9.512], [0.0, 0.0, 9.512], [-0.882, -3.054, 9.512], [-1.763, -6.109, 9.512], [0.294, -10.181, 9.512], [-3.821, -2.036, 9.512], [-4.702, -5.091, 9.512], [-2.645, -9.163, 9.512], [-6.76, -1.018, 9.512], [-0.882, -3.054, 7.394], [-1.763, -6.109, 7.394], [1.176, -7.127, 7.394], [0.294, -10.181, 7.394], [-3.821, -2.036, 7.394], [-4.702, -5.091, 7.394], [-2.645, -9.163, 7.394], [-6.76, -1.018, 7.394], [-7.642, -4.072, 7.394], [-5.584, -8.145, 7.394], [0.0, 0.0, 7.394], [-5.731, -3.054, 7.054], [-6.613, -6.109, 7.054], [-3.674, -7.127, 7.054], [-4.556, -10.181, 7.054], [-8.67, -2.036, 7.054], [0.147, -5.091, 7.054], [2.204, -9.163, 7.054], [-1.91, -1.018, 7.054], [-2.792, -4.072, 7.054], [-0.735, -8.145, 7.054], [-4.85, 0.0, 7.054]]}}], "notes_on_the_results": {"notes": ["in the first cell, the contact's top atoms have rearranged, by up to 0.45 Å over the learned potential's relaxation and DFT's, while the slab's underside was held flat, so the barriers and the step in the vacuum level include any change that this makes in the contact", "in the second cell, the contact's top atoms have rearranged, by up to 0.45 Å over the learned potential's relaxation and DFT's, while the slab's underside was held flat, so the barriers and the step in the vacuum level include any change that this makes in the contact", "the sheet is polar, so its ionisation energy and affinity are those of the side that faces the contact; on the free sheet's far side the vacuum level differs from that side's by −0.71 eV, in r²SCAN", "the sheet is chemically bound, by over 1 J/m², so mixed states may lie in its gap, and the barriers only say where the free sheet's edges would lie"]}, "run_times": ["starting structure from the learned potential PET-MAD, 2 runs (124 to 146 atoms): 106 to 119 s each on 16 vCPUs (AMD EPYC).", "r²SCAN+rVV10 relaxation in our DFT code, 4 runs (124 to 146 atoms): 211 to 2,354 s each on 60 vCPUs (AMD EPYC, Intel Xeon).", "r²SCAN+rVV10 single point in our DFT code, 2 runs (124 to 146 atoms): 157 to 239 s each on 60 vCPUs (AMD EPYC, Intel Xeon).", "r²SCAN+rVV10 single points on the whole and its two parts in our DFT code, 2 runs (124 to 146 atoms): 147 to 163 s each on 60 vCPUs (AMD EPYC)."]}